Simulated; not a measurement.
{"formula": "ZnInVCl6", "space_group": "C2", "property": "relaxed structure and formation energy", "method": {"name": "r²SCAN+U+rVV10 (U = 1 eV on V)", "program": "dft", "known_error": "On oxides and halides with a U in our tests, it missed measured formation enthalpies by 0.03 eV per atom and volumes by 2% on average. Its competing phases and elements may have used any of our builds. Put on one zero, their energies agreed within 0.13 meV per atom in nine of ten, but about one magnetic run in fifty ended in another state."}, "notes": ["A learned potential took the relaxation's first steps, and DFT finished it. No distortion of lower symmetry was looked for, except any that an order of spins or orbitals brings, so the crystal may be unstable against one.", "The hull is built from a list of measured and predicted phases of these elements, in the same method. Most of those were relaxed by a learned potential and then loosely by DFT, which in a few left the potential's cell as it was.", "The energies of the metals with a U, and of O₂, F₂ and Cl₂, each have a shift that is fitted to measured formation enthalpies.", "A label such as Cl1 counts that element's sites, in the structure's order.", "The formation energy is relative to hcp Zn, fcc In, V's fitted energy and Cl₂'s fitted energy.", "Our list of phases has no other structure of this formula, so none was compared.", "In our tests on five chlorides and bromides, the gap in r²SCAN with a U was up to 1.5 eV too narrow.", "r²SCAN+U+rVV10 can choose the wrong magnetic order, or give one to a crystal that really has none.", "With a U, an order of the d orbitals can distort a crystal far more than it really does."], "caution": "Some of these results are doubtful; see the notes after them.", "values": {"formation_energy_eV_per_atom": -1.299, "energy_above_hull_meV_per_atom": 106, "band_gap_eV": 0.64, "gap_is_direct": false, "least_direct_gap_eV": 0.77, "density_g_per_cm3": 3.17, "volume_Å3_per_atom": 25.83, "magnetic_order": "ferromagnetic", "kind_of_order_is_decided_in_this_method": false, "net_moment_μB_per_formula_unit": 2.0, "dimensions_of_bonding": 3, "is_polar": true, "nearest_neighbours_Å": {"V–Cl": 2.36, "Zn–Cl": 2.43, "In–Cl": 3.07}, "neighbours": {"Zn": "6 Cl (2 at 2.43, 2 at 2.44 and 2 at 2.48 Å) [ZnCl₆ octahedron, angles 81 to 98°]", "In": "6 Cl (2 at 3.07, 2 at 3.08 and 2 at 3.11 Å) [InCl₆ octahedron, angles 81 to 101°]", "V": "6 Cl (2 at 2.36, 2 at 2.40 and 2 at 2.42 Å) [VCl₆ octahedron, angles 83 to 99°]", "Cl1": "1 V at 2.40 Å, 1 Zn at 2.44 Å (V–Cl–Zn 98°) and 1 In at 3.07 Å", "Cl2": "1 V at 2.36 Å, 1 Zn at 2.48 Å (V–Cl–Zn 97°) and 1 In at 3.11 Å", "Cl3": "1 V at 2.42 Å, 1 Zn at 2.43 Å (V–Cl–Zn 97°) and 1 In at 3.08 Å"}, "shortest_distances_of_other_pairs_Å": {"Zn–V": 3.62}, "lowest_mixture_of_other_formulas": [{"formula": "VCl2", "space_group": "P-3m1", "share_of_atoms": 0.333, "formation_energy_eV_per_atom": -1.623, "structure_is_from": "the Materials Project"}, {"formula": "ZnCl2", "space_group": "P4_2/nmc", "share_of_atoms": 0.333, "formation_energy_eV_per_atom": -1.349, "structure_is_from": "the Materials Project"}, {"formula": "InCl3", "space_group": "C2/m", "share_of_atoms": 0.185, "formation_energy_eV_per_atom": -1.377, "structure_is_by_analogy": true}, {"formula": "In7Cl9", "space_group": "Pa-3", "share_of_atoms": 0.148, "formation_energy_eV_per_atom": -1.074, "structure_is_from": "the Materials Project"}], "energy_above_that_mixture_meV_per_atom": 106}, "structure": {"cell": {"a": 6.328, "b": 10.845, "c": 6.776, "beta": 91.16}, "sites": [["Zn", "2a", 0, 0, 0], ["In", "2b", 0, 0.67, 0.5], ["V", "2a", 0, 0.3374, 0], ["Cl", "4c", 0.1238, 0.1712, 0.2066], ["Cl", "4c", 0.1829, 0.4791, 0.2065], ["Cl", "4c", 0.1914, 0.8514, 0.2028]], "relaxed_in": "r²SCAN+U+rVV10 (U = 1 eV on V)", "before_relaxation": {"source": "a calculated one from the Alexandria database", "space_group": "P312", "cell": {"a": 6.387, "c": 6.952}, "sites": [["Zn", "1a", 0, 0, 0], ["In", "1d", "1/3", "2/3", 0.5], ["V", "1e", "2/3", "1/3", 0], ["Cl", "6l", 0.3442, 0.0457, 0.1989]]}}, "notes_on_the_results": {"notes": ["The lowest orders that were compared lie within 1 meV per magnetic atom of each other, so in this method the crystal would order only below about 10 K, if at all, unless other pairs of spins couple more strongly.", "The crystal's relaxation began in space group P312 with 9 atoms in the primitive cell, and didn't keep that symmetry.", "Through its 6 Cl, Zn shares edges with 3 V, and corners with 6 In. Through its 6 Cl, In shares corners with 6 Zn and 6 V. Through its 6 Cl, V shares edges with 3 Zn, and corners with 6 In.", "The magnetic order is undecided, since the lowest states are too close to rank with confidence.", "The gap depends on the order: in r²SCAN+U+rVV10 and on the same k-points, another state, with opposed spins and no net moment, has a gap that is 0.10 eV wider.", "Occupations of the d shells' natural orbitals, out of 1 for each spin, with U = 1 eV on V: V, majority 0.99 × 2, 0.30, 0.26, 0.18 and minority 0.23, 0.22, 0.10, 0.07, 0.06.", "The electrons with a U may settle in several states, and this is the lowest that a search found in this cell. The orbitals with a U have less symmetry than the starting structure, and the atoms were free to follow.", "The band gap is indirect, from the zone-boundary point k = (0, 0, 0.5) to the zone-boundary point k = (0, 1, 0.5). Both edges of the gap belong to the majority spin. The least direct gap within one spin lies at the zone-boundary point k = (0, 0, 0.5). Here k is in the reciprocal axes of the conventional cell."]}, "run_times": {"relaxation_and_ground_state": ["The learned potential PET-OMat, first guess at the structure, which DFT may not use (9 atoms): 7 s on 4 vCPUs (AMD EPYC).", "r²SCAN+U+rVV10 single point (9 atoms, 4×4×4 k-mesh, spin-polarised): 62 s on 4 vCPUs (Intel Xeon).", "r²SCAN+U+rVV10 search for the lowest filling of the orbitals, 3 runs (9 atoms, 12 k-points, spin-polarised, light settings): 25 s to 3.5 min each on 4 vCPUs (Intel Xeon), summing to 4.9 min.", "r²SCAN+U+rVV10 single point, 12 runs (9 atoms): from 13 s (3×3×3 k-mesh, spin-polarised, light settings) to 46 s (4×4×4 k-mesh, spin-polarised) on 4 vCPUs (Intel Xeon), summing to 5.3 min.", "r²SCAN+U+rVV10 single point, 6 runs (spin-polarised): from 7 s (18 atoms, 30 k-points, light settings) to 29 s (9 atoms, 192 k-points) on 16 vCPUs, summing to 2.0 min.", "r²SCAN+U+rVV10 relaxation, 6 runs (spin-polarised): from 31 s (9 atoms, 90 k-points, 7 steps) to 94 s (9 atoms, 81 k-points, 7 steps) on 16 vCPUs (Intel Xeon), summing to 5.0 min.", "r²SCAN+U+rVV10 single point with band energies, 2 runs (9 atoms, 192 k-points, spin-polarised): 27 s (bands at 10 k-points) and 44 s (bands at 145 k-points) on 16 vCPUs (Intel Xeon).", "Together these used 3.0 vCPU-hours."]}}